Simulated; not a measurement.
{"formula": "Rb2KGaBi2", "space_group": "Ibam", "property": "effective masses", "method": {"name": "r²SCAN+rVV10 without spin–orbit coupling or phonons, as the bare bands' conductivity masses, averaged over each edge's carriers at 300 K", "program": "The DFT code and BoltzTraP2 26.3.1", "known_error": "In our tests on two lead chalcogenides, of whose gaps spin–orbit coupling takes much, masses without it were about four times the measured ones or more."}, "notes": ["A carrier's mass is the harmonic mean over directions.", "The distance to the next band is the least at one k-point, among the states within 0.1 eV of the edge.", "Coordinates of k are in the reciprocal axes of the conventional cell.", "The remaining notes are on the crystal's structure and ground state.", "The ground state's two gaps alone don't show whether spin–orbit coupling has inverted the bands.", "Without spin–orbit coupling, the gap in r²SCAN+rVV10 of a compound of Pb, Bi or Po can be far wider than the real one, as it is in PbTe and Bi₂Te₃.", "With spin–orbit coupling a gap in r²SCAN+rVV10 is usually too narrow, unless the bands are inverted, so it needn't be nearer the real one than the gap without."], "caution": "Some of these results are doubtful; see the notes after them.", "structure": {"cell": {"a": 8.327, "b": 15.658, "c": 7.484}, "sites": [["Rb", "8j", 0.2203, 0.3308, 0], ["K", "4a", 0, 0, 0.25], ["Ga", "4b", 0.5, 0, 0.25], ["Bi", "8j", 0.1879, 0.593, 0]], "relaxed_in": "r²SCAN+rVV10", "starting_structure": "a calculated one from the Alexandria database"}, "values": {"electron_mass_mₑ": 0.096, "electron_masses_by_direction_mₑ": {"along a": 0.084, "along c": 0.094, "along b": 0.11}, "electron_density_of_states_mass_mₑ": 0.088, "effective_density_of_conduction_states_at_300_K_per_cm3": 6.6e+17, "conduction_bottom_at": "Γ", "distance_to_the_next_conduction_band_eV": 0.74, "hole_mass_mₑ": 1.4, "hole_masses_by_direction_mₑ": {"along b": 1.2, "along c": 1.3, "along a": 2.2}, "hole_density_of_states_mass_mₑ": 3.1, "effective_density_of_valence_states_at_300_K_per_cm3": 1.3e+20, "valence_top_at": "near k = (0, 0, 0.31)", "distance_to_the_next_valence_band_eV": 0.0}, "ground_state": {"method": "r²SCAN+rVV10", "program": "dft", "energy_above_hull_meV_per_atom": 15, "magnetic_order": "none"}, "notes_on_the_results": {"notes": ["Spin–orbit coupling, which is left out, takes much of HSE06's gap, so the real masses may be far from these, and even several times lighter.", "Spin–orbit coupling may invert these bands, which would make these masses false."]}, "run_times": {"this_property": ["r²SCAN+rVV10 single point with band energies, 6 runs (12 atoms, 48 k-points): from 14 s (bands at 26 k-points) to 96 s (bands at 320 k-points) on 16 vCPUs (Intel Xeon), summing to 4.5 min.", "r²SCAN+rVV10 single point with band energies (12 atoms, 48 k-points, bands at 1 k-point): 24 s on 4 vCPUs (Intel Xeon).", "BoltzTraP2, band interpolation and Boltzmann transport (12 atoms, 5 bands, 554 irreducible k-points): 9 s on 4 vCPUs (AMD EPYC).", "Together these used 74 vCPU-minutes."]}}